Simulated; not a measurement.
{"formula": "Sc2Pd", "space_group": "Fd-3m", "property": "optical response and colour of a metal", "method": {"name": "r²SCAN", "program": "dft", "known_error": "In our tests on 21 metals, its reflectance near 633 nm missed the measured one by 4 percentage points in the median, but by 19 to 28 in copper, TiN and AuAl₂, and in an earlier test by 38 in VN."}, "notes": ["The spectrum is that of independent particles, without local fields or spin–orbit coupling. The free electrons' damping isn't calculated, but taken as 0.1 eV. The transitions between bands are smeared by 0.1 eV, and their lifetimes, which would smooth peaks and dips, are left out.", "A reflectance is a flat surface's at normal incidence, and the colour is that of its mirror reflection in daylight. They and ε are means over polarisations. The film is free-standing and has that mean ε, and the sunlight is AM1.5G. The sphere is far smaller than the wavelength, and a value for a range is a mean over photon energy. The dip is the lowest clear local minimum from 390 to 750 nm, and its place is only rough.", "The lowest plasmon is taken as the first energy at which ε₁ rises through zero with an ε₂ under 2, or under 5 if that zero is sharp. The strongest peak of energy loss can lie far higher. Over 8 eV ε₁ often grazes zero, so the plasmon can be many eV wide, and another zero could have counted. Its energy hasn't been tested against measurement."], "caution": "The crystal's structure or ground state is in some doubt; see the notes after the results.", "structure": {"origin_choice": 2, "cell": {"a": 12.447}, "sites": [["Sc", "16c", 0, 0, 0], ["Sc", "48f", 0.441, 0.125, 0.125], ["Pd", "32e", 0.2145, 0.2145, 0.2145]], "relaxed_in": "r²SCAN", "starting_structure": "a calculated one from the Materials Project"}, "values": {"unscreened_plasma_energy_of_free_electrons_eV": 1.04, "lowest_plasmon_eV": 11.25, "interband_onset_eV": null, "reflectance_percent": {"450 nm": 47, "550 nm": 51, "633 nm": 49, "650 nm": 49}, "permittivity_at_633_nm": {"ε1": 3.7, "ε2": 18}, "dip_in_reflectance": {"wavelength_nm": 400, "reflectance_percent": 41}, "interband_ε2": {"0.5 eV": 68, "0.75 eV": 44, "1 eV": 38, "1.25 eV": 25, "1.5 eV": 22, "2 eV": 19, "3 eV": 10, "5 eV": 6.5}, "colour_CIELAB": {"L*": 77, "a*": -2, "b*": 3, "C*": 4}, "sunlight_absorbed_by_an_opaque_piece_percent": 46, "daylight_through_a_10_nm_film_percent": 25, "absorption_of_a_small_sphere_in_water_um2_per_um3": {"400 to 700 nm": 17, "700 to 1350 nm": 5.7}, "mean_interband_ε2_from_800_to_2500_nm": 36}, "ground_state": {"method": "r²SCAN", "program": "dft", "energy_above_hull_meV_per_atom": 0, "magnetic_order": "none"}, "notes_on_the_results": {"notes": ["The mean ε₁ first rises through zero at 1.26 eV, but with an ε₂ of 24 that is too damped to count as a plasmon. The lowest zero that is sharp, or has little loss, is the plasmon at 11.25 eV.", "The mean ε₂ of the transitions between bands is already over 1 at 0.3 eV, the lowest energy that is looked at, so no onset is given. A clear window, in which it stays under 1 just above the plasmon, is looked for only where the plasmon lies under 5 eV.", "The absorption of a small sphere of it in water has no strong, clear peak between 0.5 and 5 eV, but rises to 73 μm² per μm³ by 5 eV. The sphere's plasmon needs ε₁ near −3.5 and a small ε₂.", "The remaining notes are on the crystal's structure and ground state.", "Learned potentials relaxed some other structures of this formula and put them higher, and DFT didn't calculate them, so one may still be lower."]}, "run_times": {"this_property": ["r²SCAN single point with independent-particle optics (24 atoms, 5×5×5 k-mesh, 258 empty bands): 20 min on 16 vCPUs (AMD EPYC)."]}}